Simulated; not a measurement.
{"formula": "MgTiO3", "space_group": "R-3", "property": "relaxed structure and ground state", "method": {"name": "optB88-vdW", "program": "VASP 6.6.1", "in_general": "The crystal is relaxed with density functional theory in VASP, a plane-wave PAW code, using optB88-vdW, a nonlocal van der Waals functional, with spin. DFT starts from a learned potential's guess (PET-MAD or PET-OMat) where that lies near the starting structure, and from the starting structure too where the guess goes far. A few collinear magnetic orders are tried wherever a moment survives, and the relaxation keeps the starting symmetry unless such an order lowers it. All this is at 0 K, for perfectly ordered crystals, without zero-point energy, spin–orbit coupling or a Hubbard U. VASP gives the energies, forces and stresses, and our own optimiser moves the atoms and the cell, with the stress corrected for the finite cutoff."}, "values": {"volume_Å3_per_atom": 10.38, "density_g_per_cm3": 3.85, "formation_energy_eV_per_atom": -3.265, "band_gap_eV": 3.56, "least_direct_gap_eV": 3.58, "magnetic_order": "none"}, "structure": {"cell": {"a": 5.077, "c": 13.947}, "sites": [["Mg", "6c", 0, 0, 0.1452], ["Ti", "6c", 0, 0, 0.3563], ["O", "18f", 0.0173, 0.371, 0.9199]], "relaxed_in": "optB88-vdW", "starting_structure": "a measured one from the Crystallography Open Database", "before_relaxation": {"space_group": "R-3", "cell": {"a": 5.054, "c": 13.898}, "sites": [["Mg", "6c", 0, 0, 0.1444], ["Ti", "6c", 0, 0, 0.355], ["O", "18f", 0.0174, 0.3726, 0.9203]]}}, "measured": ["Measured at an unlisted temperature: a = 5.054 Å and c = 13.898 Å (Yamanaka, American Mineralogist, 2005; COD 9003758). The relaxed volume is 1.3% larger. In the measured cell, the relaxed fractional coordinates put every atom within 0.02 Å of its measured place."], "notes_on_the_results": {"notes": ["Relaxed MgTiO₃: space group R-3, 10 atoms in the primitive cell, 10.38 Å³ per atom, 3.85 g/cm³", "Neighbours: Mg has 6 O (3 at 2.05 and 3 at 2.17 Å) [MgO₆ octahedron, angles 77 to 102°]. Ti has 6 O (3 at 1.87 and 3 at 2.12 Å) [TiO₆ octahedron, uneven bonds, angles 79 to 103°]. O has 2 Ti at 1.87 and 2.12 Å and 2 Mg at 2.05 and 2.17 Å. The shortest Mg–Ti distance is 2.95 Å, Mg–Mg 2.99 Å and Ti–Ti 3.00 Å.", "Formation energy: −3.265 eV per atom, from hcp Mg (space group P6_3/mmc), hcp Ti (space group P6_3/mmc) and O₂ molecules.", "Magnetism: no moments survive from a start with parallel spins.", "Band gap (optB88-vdW): 3.56 eV, indirect, from a point near k = (0.42, −0.4, 0.33) to a point near k = (0.16, 0.35, 0.44). At their nearest, the two edges' k-points lie 0.23 Å⁻¹ apart. The least direct gap is 3.58 eV, at a point near k = (0.02, 0.42, 0.31). Here k is in the reciprocal axes of the conventional cell."]}, "run_times": {"this_calculation": ["VASP, optB88-vdW single point, 2 runs (10 atoms): 39 s (4×4×4 k-mesh, spin-polarised, light settings) and 89 s (6×6×6 k-mesh) on 16 vCPUs.", "The learned potential PET-OMat, finite-difference Hessian to precondition DFT's relaxation (10 atoms): 7 s on 4 vCPUs (AMD EPYC).", "VASP, optB88-vdW relaxation (10 atoms, 4×4×4 k-mesh, 3 steps): 80 s on 16 vCPUs (AMD EPYC).", "VASP, optB88-vdW single point with band energies (10 atoms, 98 k-points, bands at 156 k-points): 80 s on 16 vCPUs (AMD EPYC).", "Together these used 77 vCPU-minutes."]}}